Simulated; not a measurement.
{"formula": "Y3AsO7", "space_group": "Cmcm", "property": "spin–orbit splittings at the band edges", "method": {"name": "r²SCAN with spin–orbit coupling", "program": "dft", "known_error": "In our tests on 11 semiconductors with no atom heavier than tellurium, r²SCAN's split-off energies were typically 5% under the measured ones (in Carrier and Wei, arXiv:cond-mat/0403409), while its gaps are usually too narrow, and its spin splittings have had only one test against measurement (Sakano et al., arXiv:1205.3005)."}, "notes": ["The bands, and so the gap, were made self-consistent with spin–orbit coupling, with no atom moved.", "The crystal has an inversion, which with time reversal keeps every level twofold, so no band's spins are split.", "Coordinates of k are in the reciprocal axes of the conventional cell.", "The remaining notes are on the crystal's structure and ground state.", "The gap in r²SCAN is typically 20 to 30% too narrow, by our tests."], "values": {"r²SCAN_gap_without_the_coupling_eV": 3.5, "r²SCAN_gap_with_the_coupling_eV": 3.51, "valence_top_at": "near k = (0, 1, 0.02)", "conduction_bottom_at": "Γ", "valence_spin_splitting_meV": 0, "valence_spin_splitting_coefficient_α_eV_Å": 0, "conduction_spin_splitting_meV": 0, "conduction_spin_splitting_coefficient_α_eV_Å": 0}, "structure": {"cell": {"a": 7.271, "b": 10.278, "c": 7.287}, "sites": [["Y", "4a", 0, 0, 0], ["Y", "8g", 0.2334, 0.2683, 0.25], ["As", "4b", 0, 0.5, 0], ["O", "4c", 0, 0.1363, 0.25], ["O", "4c", 0, 0.4428, 0.25], ["O", "4c", 0, 0.8704, 0.25], ["O", "16h", 0.183, 0.3795, 0.5289]], "relaxed_in": "r²SCAN", "starting_structure": "a guess, made by putting other elements into another crystal's structure, and relaxing or resizing it with learned potentials"}, "ground_state": {"method": "r²SCAN", "program": "dft", "energy_above_hull_meV_per_atom": 33, "magnetic_order": "none"}, "notes_on_the_results": {"notes": ["Without the coupling, neither edge is a threefold level that lies clear of the other bands, so no split-off energy is given."]}, "run_times": {"this_property": ["r²SCAN+SOC single point with band energies (22 atoms, 48 k-points, with a search for the band edges over many further k-points): 18 s on 16 vCPUs (AMD EPYC)."]}}